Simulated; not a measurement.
{"formula": "Ti6CuC4", "space_group": "Cmcm", "property": "relaxed structure and formation energy", "method": {"name": "r²SCAN", "program": "dft", "known_error": "On alloys and other crystals with few anions or none in our tests, it missed measured formation enthalpies by 0.05 eV per atom and volumes by 1.5% on average. Its competing phases and elements may have used any of our builds. Put on one zero, their energies agreed within 0.13 meV per atom in nine of ten, but about one magnetic run in fifty ended in another state."}, "notes": ["A learned potential took the relaxation's first steps, and DFT finished it. No distortion of lower symmetry was looked for, except any that an order of spins or orbitals brings, so the crystal may be unstable against one.", "The hull is built from a list of measured and predicted phases of these elements, in the same method. Most of those were relaxed by a learned potential and then loosely by DFT, which in a few left the potential's cell as it was.", "In our tests the cohesive energies of 22 transition metals missed by 0.4 eV per atom on average, and a compound carries its elements' errors in proportion.", "The states at the Fermi level are averaged over about 0.1 eV.", "A label such as Ti1 counts that element's sites, in the structure's order.", "The formation energy is relative to ω-Ti (lower in r²SCAN than its usual form), fcc Cu and graphite.", "Our list of phases has no other structure of this formula, so none was compared."], "values": {"formation_energy_eV_per_atom": -0.797, "energy_above_hull_meV_per_atom": 28, "cohesive_energy_eV_per_atom": 6.47, "band_gap_eV": 0.0, "states_at_fermi_level_per_eV_per_atom": 0.37, "unenhanced_sommerfeld_coefficient_mJ_per_K2_per_mol_of_atoms": 0.88, "density_g_per_cm3": 5.14, "volume_Å3_per_atom": 11.72, "magnetic_order": "none", "dimensions_of_bonding": 3, "is_polar": false, "nearest_neighbours_Å": {"Ti–C": 2.08, "Ti–Cu": 2.48}, "neighbours": {"Ti1": "6 C at 2.20 Å and 12 Ti (4 at 2.92, 4 at 3.06 and 4 at 3.09 Å) [TiC₆ octahedron]", "Ti2": "2 C at 2.16 Å (146° apart), 3 Cu (2 at 2.48 and 1 at 3.20 Å) and 10 Ti (4 at 2.96, 2 at 3.09 and 4 at 3.28 Å)", "Ti3": "5 C (1 at 2.11, 2 at 2.17 and 2 at 2.20 Å), 12 Ti at 2.94 to 3.28 Å and 1 Cu at 3.04 Å", "Ti4": "3 C at 2.08 Å, 2 Cu at 2.56 Å and 10 Ti at 2.92 to 3.22 Å", "Cu": "9 Ti (6 at 2.48 to 2.56 and 3 at 3.04 to 3.20 Å) and 2 Cu at 3.09 Å", "C1 and C2": "6 Ti at 2.08 to 2.20 Å"}, "lowest_mixture_of_other_formulas": [{"formula": "Ti3C2", "space_group": "Fddd", "share_of_atoms": 0.53, "formation_energy_eV_per_atom": -0.903, "structure_is_from": "Alexandria"}, {"formula": "Ti6C5", "space_group": "C2/m", "share_of_atoms": 0.333, "formation_energy_eV_per_atom": -0.984, "structure_is_from": "Alexandria"}, {"formula": "TiCu2", "space_group": "Cmcm", "share_of_atoms": 0.136, "formation_energy_eV_per_atom": -0.129, "structure_is_from": "the Materials Project"}], "energy_above_that_mixture_meV_per_atom": 28}, "structure": {"cell": {"a": 3.094, "b": 10.277, "c": 16.222}, "sites": [["Ti", "4a", 0, 0, 0], ["Ti", "4c", 0, 0.1527, 0.25], ["Ti", "8f", 0, 0.2747, 0.5777], ["Ti", "8f", 0, 0.4633, 0.1508], ["Cu", "4c", 0, 0.8414, 0.25], ["C", "8f", 0, 0.0909, 0.1227], ["C", "8f", 0, 0.3614, 0.0403]], "relaxed_in": "r²SCAN", "before_relaxation": {"source": "a calculated one from the Alexandria database", "space_group": "Cmcm", "cell": {"a": 3.103, "b": 10.31, "c": 16.295}, "sites": [["Ti", "4a", 0, 0, 0], ["Ti", "4c", 0, 0.1522, 0.25], ["Ti", "8f", 0, 0.2742, 0.5774], ["Ti", "8f", 0, 0.4639, 0.1499], ["Cu", "4c", 0, 0.8422, 0.25], ["C", "8f", 0, 0.0919, 0.1228], ["C", "8f", 0, 0.3615, 0.0402]]}}, "notes_on_the_results": {"notes": ["Through its 2 to 6 C, each Ti shares edges with 0 to 12 Ti, and corners with 6 to 10 Ti (Ti–C–Ti 89 to 179°). That count leaves out Cu.", "No lower state came from starting with parallel or opposed spins."]}, "run_times": {"relaxation_and_ground_state": ["The learned potential PET-MAD, first guess at the structure, which DFT may not use (22 atoms): 8 s on 4 vCPUs (AMD EPYC).", "r²SCAN single point, 2 runs (22 atoms): 30 s (160 k-points, light settings) and 33 s (40 k-points, spin-polarised) on 4 vCPUs (Intel Xeon).", "r²SCAN single point, 8 runs: from 9 s (22 atoms, 441 k-points) to 68 s (44 atoms, 80 k-points, spin-polarised, light settings) on 16 vCPUs, summing to 4.9 min.", "r²SCAN relaxation (22 atoms, 160 k-points, 5 steps): 23 s on 16 vCPUs (Intel Xeon).", "r²SCAN single point with band energies (22 atoms, 216 k-points, bands at 170 k-points): 12 s on 16 vCPUs (AMD EPYC).", "Together these used 93 vCPU-minutes."]}}